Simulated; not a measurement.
{"material": "amorphous SiO₂/largely crystalline HfO₂ with an oxide layer of V", "family": "dipole layers between amorphous silica and largely crystalline hafnia", "design": {"dopant": "V", "codopant": null, "share": 50}, "added_cations_1e14_per_cm2": {"V": 7.26}, "method": "Learned potentials made this structure. NEP89 quenched the two films, and PET-MAD relaxed them, and then, with every mass set to 25 u, melted the middle of the stack at 5000 K, held it at 3200 K for 4.5 ps, cooled it to 1400 K in 9 ps and then to 100 K, and relaxed it. r²SCAN at 500 eV (PAW, Γ point, dipole correction) then relaxed it for up to 12 steps, towards 0.12 eV/Å. Atoms tagged 0 stayed where the potentials put them, and those tagged 2 moved as one body. The undoped stacks' and crystalline oxides' values were calculated beforehand in the DFT code, with the same PAW files. A threshold shift is the vacuum step of a blank, which is the same stack with a layer of HfO₂, less this stack's.", "check_against_measurements": "This method missed its check: for six elements, differences between mean shifts were 0.32 V off, where 0.25 was allowed and predicting no change gives 0.44. That supports a large change's direction, and not its size. The other quantities are unchecked. No measured shift was compared for V.", "limits": "There is no silicon channel, gate metal or fixed charge, and the layer was put at the interface by hand. The potentials have no explicit long-range electrostatics. PET-MAD's energies favour large dipoles more than r²SCAN's do, so it probably exaggerates differences between layers. The slab's free faces can set its gap. The melt's height is fixed by an assumed volume for each oxide, which the added thickness mostly repeats.", "note": "This is one small glass. Its step scatters from glass to glass by 0.6 to 1.2 V, depending on the layer, so only the mean of many is a prediction. A state's shares are as the DFT code divides it among the atoms, and another division would give other shares.", "zero_of_the_shifts": "The blank only adds HfO₂ to HfO₂, which should shift nothing, yet its vacuum step lies 0.26 ± 0.05 V from that of the stack with no layer, for an unknown cause. So the zero of these shifts is unsure by about that much, and those from the blank were mostly more negative than the measured ones.", "threshold_shift_of_all_cells_V": {"mean": -0.254, "standard_error": 0.067, "cells": 125, "mean_from_the_stack_with_no_layer": 0.003}, "r2SCAN": {"vacuum_step_hafnia_less_silica_eV": -1.098, "slab_gap_eV": 1.838, "highest_filled_state_shares": {"O": 0.95, "Si": 0.0, "Hf": 0.05, "V": 0.0}, "lowest_empty_state_shares": {"O": 0.26, "Si": 0.01, "Hf": 0.01, "V": 0.72}, "threshold_shift_V": -0.364, "largest_force_left_eV_per_angstrom": 0.086, "dopants": {"V": {"effective_coordination_number": 3.81, "oxygen_bond_angstrom": 1.714, "share_of_its_oxygens_on_Si": 0.14, "share_of_its_oxygens_on_Hf": 0.57}}, "Si_O_Si_bridges": 46, "oxygens_on_one_Si": 4, "O_O_bonds": 0}, "structure_from_the_learned_potentials": {"cell_angstrom": [10.5, 10.5, 30.0], "elements": "O Si O O O O O O O O O O O Si Si Si O O Si Si O O O O Si Si O Si Si O Si O Si O O O O Si O Si Si O O O Si O O O O O Si O O O O O O O Si O Si O Si O O Si Si Si Si O O O Hf O O Hf Hf O O O O O O O O O O O O Hf O O O Hf O Hf O O O O O O Hf O Hf O O Hf Hf Hf O O Hf O O O Hf Hf O O O O Hf O Hf Hf O Hf O Hf O Hf O O Hf Hf O O O Hf O O O Hf O O O V O O O V V V O O O O O O O O V V O O O V O O V O", "tags": "0110011100010000110011011111000110010011100000101001011000011110001100111112112222211121222111121121222111221121222211221121212211222112221112121111111111111111111111111111", "positions_angstrom": [[9.02, 7.674, 6.08], [8.155, 7.794, 12.215], [3.324, 7.898, 10.741], [6.569, 7.898, 8.69], [5.704, 0.952, 7.731], [4.156, 8.212, 13.159], [7.018, 6.637, 12.516], [2.479, 1.543, 10.018], [7.184, 9.766, 6.142], [5.627, 4.313, 5.514], [6.888, 3.154, 7.398], [1.696, 0.085, 14.938], [9.786, 10.264, 6.039], [10.114, 6.482, 6.418], [3.222, 9.884, 6.36], [6.782, 3.162, 5.77], [9.544, 7.474, 13.05], [10.481, 5.849, 15.027], [4.653, 4.762, 6.779], [9.652, 3.538, 6.054], [5.614, 6.065, 10.379], [1.82, 6.844, 13.331], [3.261, 10.345, 7.912], [5.879, 2.72, 9.754], [5.831, 5.654, 11.939], [2.004, 7.791, 9.782], [1.669, 9.404, 9.675], [0.228, 6.37, 13.51], [9.175, 4.836, 8.676], [6.327, 1.685, 5.28], [5.993, 0.391, 6.207], [7.326, 10.16, 10.076], [3.838, 8.99, 11.807], [0.166, 2.249, 5.913], [3.303, 5.57, 6.355], [0.107, 5.157, 12.443], [5.41, 5.811, 7.745], [2.508, 6.942, 6.772], [5.131, 9.738, 11.277], [5.725, 2.714, 11.36], [7.788, 8.773, 9.384], [2.224, 7.022, 8.364], [3.272, 8.268, 6.279], [9.987, 6.098, 8.01], [8.67, 9.215, 6.57], [1.891, 0.118, 5.738], [8.442, 7.857, 10.588], [4.352, 3.371, 7.616], [6.428, 1.354, 11.892], [10.084, 5.055, 5.607], [0.534, 0.724, 6.442], [9.957, 4.509, 10.038], [1.067, 7.062, 6.06], [2.752, 10.118, 12.326], [6.304, 4.089, 11.995], [8.748, 9.251, 8.192], [8.274, 3.358, 5.198], [9.363, 3.619, 7.637], [5.638, 2.512, 8.204], [4.133, 2.747, 11.629], [6.631, 10.292, 11.528], [4.392, 5.731, 12.75], [0.657, 5.128, 10.926], [4.597, 10.316, 5.64], [0.81, 0.624, 8.071], [6.348, 6.304, 8.945], [2.579, 2.642, 11.247], [3.442, 6.811, 13.547], [2.168, 0.381, 8.961], [7.698, 5.417, 8.94], [7.479, 9.289, 12.535], [1.045, 6.675, 10.524], [0.336, 7.602, 19.637], [7.358, 8.937, 21.123], [9.026, 6.707, 19.243], [1.994, 0.804, 24.369], [2.063, 10.412, 20.617], [1.972, 6.484, 19.202], [3.743, 7.202, 24.801], [3.743, 10.009, 24.742], [7.242, 10.011, 24.749], [7.245, 1.953, 24.8], [3.744, 4.76, 24.747], [7.123, 3.58, 21.184], [7.445, 8.078, 17.391], [3.704, 6.201, 20.98], [8.984, 4.807, 22.793], [2.157, 3.67, 19.117], [8.992, 7.528, 22.985], [8.993, 0.806, 24.372], [5.492, 10.055, 22.788], [0.114, 1.188, 17.125], [5.988, 3.031, 16.394], [5.63, 10.461, 20.71], [1.925, 8.967, 19.26], [1.994, 6.054, 24.374], [5.978, 1.726, 19.305], [7.392, 1.01, 21.131], [8.982, 10.055, 22.787], [0.128, 8.922, 21.144], [7.241, 4.762, 24.755], [5.492, 4.806, 22.792], [5.495, 0.805, 24.373], [3.665, 6.805, 15.138], [5.372, 5.06, 20.651], [3.744, 8.986, 21.162], [3.743, 1.95, 24.799], [0.244, 3.391, 23.273], [0.437, 2.483, 19.059], [2.03, 4.986, 20.633], [1.991, 4.802, 22.791], [5.03, 4.094, 18.798], [3.745, 8.64, 23.27], [1.994, 2.276, 22.982], [5.494, 7.527, 22.988], [1.991, 10.051, 22.786], [3.699, 7.727, 19.552], [8.95, 5.12, 20.63], [0.241, 10.01, 24.739], [0.244, 7.202, 24.799], [4.248, 1.315, 17.407], [0.329, 0.986, 20.817], [0.244, 8.639, 23.269], [3.866, 0.97, 20.63], [7.244, 3.396, 23.276], [9.109, 10.476, 20.751], [7.245, 7.204, 24.802], [3.744, 3.391, 23.273], [0.11, 3.671, 20.8], [5.537, 0.884, 16.019], [0.245, 1.951, 24.798], [8.992, 6.056, 24.376], [5.496, 2.278, 22.987], [7.203, 6.134, 20.955], [7.138, 7.664, 19.549], [5.494, 6.055, 24.377], [8.994, 2.279, 22.985], [0.242, 4.76, 24.744], [5.574, 9.133, 19.272], [3.778, 2.333, 19.083], [3.803, 3.652, 21.106], [1.993, 7.525, 22.984], [3.713, 4.273, 16.483], [7.243, 8.645, 23.273], [5.78, 6.124, 16.507], [5.31, 9.197, 15.775], [6.898, 1.446, 14.545], [2.637, 0.767, 13.63], [8.939, 1.567, 19.295], [8.797, 3.552, 15.4], [9.05, 9.346, 18.984], [8.399, 2.222, 14.3], [7.472, 2.457, 19.769], [8.362, 9.437, 17.344], [0.96, 3.242, 15.186], [7.349, 0.228, 16.996], [8.648, 2.631, 12.795], [8.135, 3.92, 19.086], [0.258, 6.163, 21.022], [9.636, 0.904, 14.603], [1.942, 2.067, 12.663], [5.459, 6.616, 19.275], [5.207, 4.415, 16.988], [4.8, 7.594, 16.208], [9.776, 9.273, 16.26], [3.822, 7.838, 17.498], [4.106, 1.054, 14.328], [0.13, 0.262, 15.789], [1.902, 4.05, 10.841], [2.0, 1.225, 18.997], [10.39, 4.2, 15.868], [10.48, 3.934, 17.577]]}, "structure_after_r2SCAN": {"cell_angstrom": [10.5, 10.5, 30.0], "elements": "O Si O O O O O O O O O O O Si Si Si O O Si Si O O O O Si Si O Si Si O Si O Si O O O O Si O Si Si O O O Si O O O O O Si O O O O O O O Si O Si O Si O O Si Si Si Si O O O Hf O O Hf Hf O O O O O O O O O O O O Hf O O O Hf O Hf O O O O O O Hf O Hf O O Hf Hf Hf O O Hf O O O Hf Hf O O O O Hf O Hf Hf O Hf O Hf O Hf O O Hf Hf O O O Hf O O O Hf O O O V O O O V V V O O O O O O O O V V O O O V O O V O", "tags": "0110011100010000110011011111000110010011100000101001011000011110001100111112112222211121222111121121222111221121222211221121212211222112221112121111111111111111111111111111", "positions_angstrom": [[9.02, 7.674, 6.08], [8.125, 7.813, 12.207], [3.33, 7.911, 10.718], [6.569, 7.898, 8.69], [5.704, 0.952, 7.731], [4.146, 8.259, 13.138], [6.989, 6.661, 12.511], [2.476, 1.567, 9.99], [7.184, 9.766, 6.142], [5.627, 4.313, 5.514], [6.888, 3.154, 7.398], [1.606, 0.104, 14.842], [9.786, 10.264, 6.039], [10.114, 6.482, 6.418], [3.222, 9.884, 6.36], [6.782, 3.162, 5.77], [9.518, 7.495, 13.026], [10.488, 5.913, 15.009], [4.653, 4.762, 6.779], [9.652, 3.538, 6.054], [5.602, 6.076, 10.371], [1.795, 6.919, 13.286], [3.261, 10.345, 7.912], [5.861, 2.731, 9.752], [5.801, 5.681, 11.935], [2.003, 7.796, 9.775], [1.667, 9.408, 9.668], [0.218, 6.416, 13.486], [9.175, 4.836, 8.676], [6.327, 1.685, 5.28], [5.993, 0.391, 6.207], [7.313, 10.171, 10.059], [3.828, 9.017, 11.778], [0.166, 2.249, 5.913], [3.303, 5.57, 6.355], [0.117, 5.182, 12.439], [5.41, 5.811, 7.745], [2.508, 6.942, 6.772], [5.11, 9.778, 11.247], [5.708, 2.731, 11.358], [7.778, 8.781, 9.379], [2.224, 7.022, 8.364], [3.272, 8.268, 6.279], [9.987, 6.098, 8.01], [8.67, 9.215, 6.57], [1.891, 0.118, 5.738], [8.424, 7.868, 10.586], [4.352, 3.371, 7.616], [6.428, 1.375, 11.878], [10.084, 5.055, 5.607], [0.534, 0.724, 6.442], [9.954, 4.519, 10.041], [1.067, 7.062, 6.06], [2.713, 10.128, 12.269], [6.256, 4.114, 11.995], [8.748, 9.251, 8.192], [8.274, 3.358, 5.198], [9.363, 3.619, 7.637], [5.638, 2.512, 8.204], [4.115, 2.739, 11.626], [6.615, 10.314, 11.508], [4.366, 5.781, 12.746], [0.657, 5.146, 10.92], [4.597, 10.316, 5.64], [0.81, 0.624, 8.071], [6.348, 6.304, 8.945], [2.568, 2.661, 11.22], [3.413, 6.869, 13.532], [2.168, 0.381, 8.961], [7.698, 5.417, 8.94], [7.449, 9.306, 12.519], [1.034, 6.691, 10.513], [0.338, 7.654, 19.591], [7.368, 9.019, 21.074], [9.023, 6.767, 19.198], [1.999, 0.878, 24.321], [2.06, 10.468, 20.572], [1.976, 6.537, 19.155], [3.748, 7.277, 24.752], [3.748, 10.084, 24.693], [7.247, 10.086, 24.701], [7.25, 2.028, 24.751], [3.748, 4.835, 24.698], [7.14, 3.654, 21.138], [7.413, 8.134, 17.345], [3.707, 6.267, 20.935], [8.988, 4.882, 22.745], [2.142, 3.722, 19.089], [8.997, 7.603, 22.937], [8.998, 0.881, 24.323], [5.497, 10.13, 22.739], [0.107, 1.238, 17.076], [5.894, 3.113, 16.338], [5.632, 10.534, 20.672], [1.924, 9.024, 19.221], [1.999, 6.129, 24.325], [5.97, 1.802, 19.246], [7.391, 1.098, 21.083], [8.987, 10.13, 22.739], [0.126, 8.993, 21.085], [7.246, 4.837, 24.706], [5.497, 4.881, 22.744], [5.5, 0.88, 24.324], [3.596, 6.882, 15.124], [5.376, 5.124, 20.601], [3.75, 9.057, 21.111], [3.748, 2.025, 24.751], [0.249, 3.466, 23.225], [0.431, 2.53, 19.034], [2.031, 5.053, 20.589], [1.996, 4.877, 22.742], [5.0, 4.166, 18.746], [3.75, 8.715, 23.222], [1.999, 2.351, 22.933], [5.498, 7.602, 22.939], [1.996, 10.126, 22.738], [3.7, 7.785, 19.513], [8.945, 5.19, 20.587], [0.246, 10.085, 24.69], [0.249, 7.277, 24.751], [4.214, 1.361, 17.359], [0.325, 1.057, 20.769], [0.249, 8.714, 23.221], [3.864, 1.032, 20.578], [7.248, 3.471, 23.228], [9.1, 10.546, 20.707], [7.25, 7.279, 24.753], [3.749, 3.466, 23.225], [0.094, 3.742, 20.756], [5.499, 0.947, 15.988], [0.25, 2.026, 24.75], [8.997, 6.131, 24.328], [5.501, 2.353, 22.939], [7.202, 6.211, 20.909], [7.134, 7.731, 19.506], [5.499, 6.13, 24.329], [8.998, 2.354, 22.937], [0.247, 4.835, 24.696], [5.584, 9.202, 19.238], [3.759, 2.394, 19.043], [3.811, 3.721, 21.058], [1.998, 7.6, 22.935], [3.64, 4.405, 16.473], [7.248, 8.72, 23.225], [5.745, 6.209, 16.436], [5.319, 9.25, 15.71], [6.83, 1.578, 14.515], [2.58, 0.776, 13.57], [8.926, 1.626, 19.236], [8.721, 3.684, 15.414], [9.01, 9.421, 18.922], [8.326, 2.364, 14.301], [7.464, 2.518, 19.718], [8.318, 9.503, 17.296], [0.858, 3.275, 15.128], [7.295, 0.294, 16.967], [8.558, 2.805, 12.801], [8.1, 3.986, 19.033], [0.26, 6.232, 20.978], [9.555, 1.031, 14.577], [1.89, 2.081, 12.612], [5.459, 6.674, 19.222], [5.149, 4.51, 16.946], [4.768, 7.675, 16.168], [9.709, 9.351, 16.17], [3.81, 7.958, 17.466], [4.036, 1.062, 14.282], [0.059, 0.336, 15.726], [1.91, 4.078, 10.819], [1.99, 1.274, 18.949], [10.349, 4.27, 15.849], [10.479, 3.993, 17.546]]}, "run_times": ["melt and quench of 2 cells with the learned potential PET-MAD, 64 runs (172 atoms): 2,081 to 5,936 s each on 4 vCPUs (AMD EPYC, Intel Xeon).", "r²SCAN relaxation, 128 runs (172 atoms): 104 to 733 s each on 16 vCPUs (AMD EPYC, Intel Xeon).", "HSE06 single point, 4 runs (172 atoms): 557 to 805 s each on 16 vCPUs (AMD EPYC)."]}